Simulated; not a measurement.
{"series": "Ions by the loss of H from Mo(NtBu)ₙH, in the gas", "what_changes": "the number of NtBu ligands, n", "about": "These values are gathered from the members' own records, and the series may have further members that aren't given here. A pair of members is compared in the methods that have both. The methods disagree on it if two put it in opposite orders, each by more than any stated margin, and it's otherwise too close to tell if one is within that margin. Signs are counted likewise. A percentage is null where the mean size is within the margin. Agreement between methods doesn't show that they're right.", "quantities": [{"quantity": "the threshold at 0 K of dissociative attachment, with the electron on what is lost, in eV", "methods_and_checks": ["A threshold is the least energy that an electron has to bring for the parts at rest, with no barrier or resonance calculated, and a negative one means that the step gives out energy. Single points in PySCF, in a triple-zeta basis with diffuse functions (quadruple zeta for CCSD(T)), on ωB97X-D3(BJ) structures, with a shared spin–orbit shift and, unless the value is vertical, zero-point energy. A member may never have been made. Each ion has the lowest form that any start reached. Other isomers weren't searched for, and may lie lower. Thresholds of attachment aren't checked against measurements."], "members": [{"member": "e⁻ + MoH → Mo + H⁻", "ωB97M-V": 1.6, "PBE0-D3(BJ)": 1.67, "r²SCAN-D4": 1.62, "B2GP-PLYP-D3(BJ)": 1.81, "CCSD(T)": 1.6}, {"member": "e⁻ + Mo(NtBu)H → Mo(NtBu) + H⁻", "note": "The methods disagree on the spin of Mo(NtBu): the quintet is lower in PBE0-D3(BJ) and r²SCAN-D4, by up to 0.35 eV. The relaxed Mo(NtBu) is taken as the triplet in every method. In the reference determinant of CCSD(T), Mo(NtBu) is a mixture of spins (⟨S²⟩ is 2.23, against 2.00 for a pure triplet), which makes CCSD(T) and B2GP-PLYP-D3(BJ) less sure.", "ωB97M-V": 2.25, "PBE0-D3(BJ)": 2.59, "r²SCAN-D4": 2.69, "B2GP-PLYP-D3(BJ)": 2.4, "CCSD(T)": 2.17}, {"member": "e⁻ + Mo(NtBu)2H → Mo(NtBu)2 + H⁻", "note": "The methods disagree on the spin of Mo(NtBu)2: the singlet is lower in B2GP-PLYP-D3(BJ), by up to 0.08 eV. The relaxed Mo(NtBu)2 is taken as the triplet in every method.", "ωB97M-V": 2.37, "PBE0-D3(BJ)": 2.43, "r²SCAN-D4": 2.41, "B2GP-PLYP-D3(BJ)": 2.68}], "agreement": {"margin": 0.05, "all methods": {"on_each_member's_sign": {"agree": 3, "disagree": 0}, "on_each_pair's_order": {"agree": 2, "disagree": 1}}, "PBE0-D3(BJ) against ωB97M-V": {"on_each_member's_sign": {"agree": 3, "disagree": 0}, "on_each_pair's_order": {"agree": 2, "disagree": 1}, "mean_difference": 0.157, "mean_absolute_difference_as_percent_of_the_mean_size": 7.6, "mean_absolute_difference_in_changes_between_members_as_percent_of_their_mean_size": 36.4}, "r²SCAN-D4 against ωB97M-V": {"on_each_member's_sign": {"agree": 3, "disagree": 0}, "on_each_pair's_order": {"agree": 2, "disagree": 1}, "mean_difference": 0.167, "mean_absolute_difference_as_percent_of_the_mean_size": 8.0, "mean_absolute_difference_in_changes_between_members_as_percent_of_their_mean_size": 54.5}, "B2GP-PLYP-D3(BJ) against ωB97M-V": {"on_each_member's_sign": {"agree": 3, "disagree": 0}, "on_each_pair's_order": {"agree": 3, "disagree": 0}, "mean_difference": 0.223, "mean_absolute_difference_as_percent_of_the_mean_size": 10.8, "mean_absolute_difference_in_changes_between_members_as_percent_of_their_mean_size": 20.8}, "CCSD(T) against ωB97M-V": {"on_each_member's_sign": {"agree": 2, "disagree": 0}, "on_each_pair's_order": {"agree": 1, "disagree": 0}, "mean_difference": -0.04, "mean_absolute_difference_as_percent_of_the_mean_size": 2.1, "mean_absolute_difference_in_changes_between_members_as_percent_of_their_mean_size": 12.3}}}, {"quantity": "the threshold at 0 K of dissociative ionisation, in eV", "methods_and_checks": ["A threshold is the least energy that an electron has to bring for the parts at rest, with no barrier or resonance calculated, and a negative one means that the step gives out energy. Single points in PySCF, in a triple-zeta basis with diffuse functions (quadruple zeta for CCSD(T)), on ωB97X-D3(BJ) structures, with a shared spin–orbit shift and, unless the value is vertical, zero-point energy. A member may never have been made. Each ion has the lowest form that any start reached. Other isomers weren't searched for, and may lie lower. The check that follows covers only the members that are marked as within it. On 16 measured thresholds of dissociative ionisation (of halomethanes, three hydrides and three carbonyls), ωB97M-V is off by a mean of 0.25 eV (2.1%), which passes the limit of 3% that was set beforehand, as do its trends."], "members": [{"member": "e⁻ + MoH → Mo⁺ + H + 2 e⁻", "ωB97M-V": 9.28, "PBE0-D3(BJ)": 9.45, "r²SCAN-D4": 9.78, "B2GP-PLYP-D3(BJ)": 9.29, "CCSD(T)": 9.41}, {"member": "e⁻ + Mo(NtBu)H → Mo(NtBu)⁺ + H + 2 e⁻", "note": "In the reference determinant of B2GP-PLYP-D3(BJ), Mo(NtBu)⁺ is a mixture of spins (⟨S²⟩ is 4.16, against 3.75 for a pure quartet), which makes B2GP-PLYP-D3(BJ) less sure.", "ωB97M-V": 9.0, "PBE0-D3(BJ)": 8.83, "r²SCAN-D4": 8.89, "B2GP-PLYP-D3(BJ)": 8.92, "CCSD(T)": 8.94}, {"member": "e⁻ + Mo(NtBu)2H → Mo(NtBu)2⁺ + H + 2 e⁻", "note": "In the reference determinant of B2GP-PLYP-D3(BJ), Mo(NtBu)2⁺ is a mixture of spins (⟨S²⟩ is 1.30, against 0.75 for a pure doublet), which makes B2GP-PLYP-D3(BJ) less sure.", "ωB97M-V": 9.39, "PBE0-D3(BJ)": 9.16, "r²SCAN-D4": 9.21, "B2GP-PLYP-D3(BJ)": 9.65}], "agreement": {"margin": 0.05, "all methods": {"on_each_member's_sign": {"agree": 3, "disagree": 0}, "on_each_pair's_order": {"agree": 2, "disagree": 1}}, "PBE0-D3(BJ) against ωB97M-V": {"on_each_member's_sign": {"agree": 3, "disagree": 0}, "on_each_pair's_order": {"agree": 2, "disagree": 1}, "mean_difference": -0.0767, "mean_absolute_difference_as_percent_of_the_mean_size": 2.1, "mean_absolute_difference_in_changes_between_members_as_percent_of_their_mean_size": 102.6}, "r²SCAN-D4 against ωB97M-V": {"on_each_member's_sign": {"agree": 3, "disagree": 0}, "on_each_pair's_order": {"agree": 2, "disagree": 1}, "mean_difference": 0.07, "mean_absolute_difference_as_percent_of_the_mean_size": 2.9, "mean_absolute_difference_in_changes_between_members_as_percent_of_their_mean_size": 174.4}, "B2GP-PLYP-D3(BJ) against ωB97M-V": {"on_each_member's_sign": {"agree": 3, "disagree": 0}, "on_each_pair's_order": {"agree": 3, "disagree": 0}, "mean_difference": 0.0633, "mean_absolute_difference_as_percent_of_the_mean_size": 1.3, "mean_absolute_difference_in_changes_between_members_as_percent_of_their_mean_size": 87.2}, "CCSD(T) against ωB97M-V": {"on_each_member's_sign": {"agree": 2, "disagree": 0}, "on_each_pair's_order": {"agree": 1, "disagree": 0}, "mean_difference": 0.035, "mean_absolute_difference_as_percent_of_the_mean_size": 1.0, "mean_absolute_difference_in_changes_between_members_as_percent_of_their_mean_size": 67.9}}}, {"quantity": "the threshold at 0 K of dissociative attachment, with the electron on what remains, in eV", "methods_and_checks": ["A threshold is the least energy that an electron has to bring for the parts at rest, with no barrier or resonance calculated, and a negative one means that the step gives out energy. Single points in PySCF, in a triple-zeta basis with diffuse functions (quadruple zeta for CCSD(T)), on ωB97X-D3(BJ) structures, with a shared spin–orbit shift and, unless the value is vertical, zero-point energy. A member may never have been made. Each ion has the lowest form that any start reached. Other isomers weren't searched for, and may lie lower. Thresholds of attachment aren't checked against measurements."], "members": [{"member": "e⁻ + MoH → Mo⁻ + H", "ωB97M-V": 1.75, "PBE0-D3(BJ)": 1.91, "r²SCAN-D4": 1.98, "B2GP-PLYP-D3(BJ)": 1.75, "CCSD(T)": 1.62}, {"member": "e⁻ + Mo(NtBu)H → Mo(NtBu)⁻ + H", "note": "In the reference determinant of B2GP-PLYP-D3(BJ), Mo(NtBu)⁻ is a mixture of spins (⟨S²⟩ is 4.26, against 3.75 for a pure quartet), which makes B2GP-PLYP-D3(BJ) less sure.", "ωB97M-V": 2.21, "PBE0-D3(BJ)": 2.32, "r²SCAN-D4": 2.35, "B2GP-PLYP-D3(BJ)": 2.29, "CCSD(T)": 2.13}, {"member": "e⁻ + Mo(NtBu)2H → Mo(NtBu)2⁻ + H", "ωB97M-V": 1.74, "PBE0-D3(BJ)": 1.71, "r²SCAN-D4": 1.82, "B2GP-PLYP-D3(BJ)": 2.09}], "agreement": {"margin": 0.05, "all methods": {"on_each_member's_sign": {"agree": 3, "disagree": 0}, "on_each_pair's_order": {"agree": 2, "disagree": 1}}, "PBE0-D3(BJ) against ωB97M-V": {"on_each_member's_sign": {"agree": 3, "disagree": 0}, "on_each_pair's_order": {"agree": 2, "disagree": 0, "too_close_to_tell": 1}, "mean_difference": 0.08, "mean_absolute_difference_as_percent_of_the_mean_size": 5.3, "mean_absolute_difference_in_changes_between_members_as_percent_of_their_mean_size": 40.4}, "r²SCAN-D4 against ωB97M-V": {"on_each_member's_sign": {"agree": 3, "disagree": 0}, "on_each_pair's_order": {"agree": 2, "disagree": 0, "too_close_to_tell": 1}, "mean_difference": 0.15, "mean_absolute_difference_as_percent_of_the_mean_size": 7.9, "mean_absolute_difference_in_changes_between_members_as_percent_of_their_mean_size": 31.9}, "B2GP-PLYP-D3(BJ) against ωB97M-V": {"on_each_member's_sign": {"agree": 3, "disagree": 0}, "on_each_pair's_order": {"agree": 2, "disagree": 0, "too_close_to_tell": 1}, "mean_difference": 0.143, "mean_absolute_difference_as_percent_of_the_mean_size": 7.5, "mean_absolute_difference_in_changes_between_members_as_percent_of_their_mean_size": 74.5}, "CCSD(T) against ωB97M-V": {"on_each_member's_sign": {"agree": 2, "disagree": 0}, "on_each_pair's_order": {"agree": 1, "disagree": 0}, "mean_difference": -0.105, "mean_absolute_difference_as_percent_of_the_mean_size": 5.3, "mean_absolute_difference_in_changes_between_members_as_percent_of_their_mean_size": 10.9}}}]}